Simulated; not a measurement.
{"material": "amorphous In₁₉Sb₈Te₇₃", "family": "selector and phase-change alloys", "design": {"base": "Te", "second": "Sb", "second_percent": 8, "third": "In", "third_percent": 19, "fourth": null, "fourth_percent": 0}, "nominal_atomic_percent": {"In": 19.0, "Sb": 8.0, "Te": 73.0}, "method": "A learned potential (a NEP) cooled 6 melts of about 100 atoms (starting temperature 1200 K) at 0.7 K/ps, under 0.3 GPa, and another, PET-MAD, annealed them. r²SCAN+rVV10 then relaxed each glass's atoms and volume at 0 K. The melts were cooled under a load, which was chosen to bring six trial glasses near their measured densities. So fast a quench leaves more disorder than a real glass has, and the composition may really crystallise or unmix. VASP then calculated the cells in r²SCAN+rVV10 at one k-point, without spin. A cell counts as relaxed if no force is over 0.15 eV/Å. A learned potential proposes how the ions follow a strain or a field, and directions in which it slides are pinned. That can leave one cell's modulus a fifth too high. The moduli are Voigt's averages, an upper bound. Neighbours are counted within 0.4 Å of the sum of their covalent radii but not across four-membered rings, and their means are over the atoms. The mean bond length averages each kind of bond's median. The formation energy is from the elements' crystals and molecules, whose runs had their own cutoff and k-meshes, with no correction. The electrons' responses are plain r²SCAN's. The spectrum is of independent electrons on a finer mesh, with the empty bands raised by HSE06's shift. Tauc's line is fitted where α is 100,000 to 400,000 per cm. The index is at 1550 nm, from that spectrum alone. The index leaves out the defects' absorption, below the Tauc gap or under 0.25 eV in r²SCAN. A nearly gapless cell's index can be a fifth from the others'.", "check_against_measurements": {"summary": "Against measurements on chalcogenide films and glasses, this method's mean error, and its root-mean-square error in a change, were: density 3% low and 4% (32 cases, and 1 with no value); Young's modulus 14% low and 20% (32 cases); index 7% high and 11% (18 cases); dielectric constant κ 4% high and 24% (8 cases, and 2 with no value); Tauc gap 22% low and 29% (27 cases). Over amorphous materials of all sorts, they were 1% high and 2% for 50 bond lengths, and 1% high and 13% for 53 coordination numbers. Between like materials the Tauc gap did no better than predicting no change. There were too few cases to judge dielectric constant κ. No formation energy or thermal conductivity was compared.", "properties": {"density": {"bar": "met", "least_change_taken_as_resolved": "10%"}, "Young's modulus": {"bar": "missed, with an error in a change of 20%, against a bar of 13% and 44% for predicting no change", "least_change_taken_as_resolved": "22%"}, "refractive index": {"bar": "missed, with an error in a change of 11%, against a bar of 3.5% and 22% for predicting no change", "least_change_taken_as_resolved": "13%"}, "mean bond length": {"bar": "missed, with an error in a change of 2.7% among films, against a bar of 2% and 22% for predicting no change", "least_change_taken_as_resolved": "4%"}, "mean coordination number": {"bar": "missed, with an error in a change of 13% (15% among films), against a bar of 10% and 69% for predicting no change", "least_change_taken_as_resolved": "17%"}}, "failed": {"Tauc gap, between like materials": "an error in a change of 29%, against a bar of 9% and 24% for predicting no change"}}, "remarks": ["Tauc's line is fitted to the cells' mean r²SCAN spectrum of independent electrons, raised by that much, where α is 100,000 to 400,000 cm⁻¹."], "density_g_per_cm3": {"mean": 5.771, "standard_error": 0.042, "cells": 6}, "youngs_modulus_gpa": {"mean": 22.407, "standard_error": 1.218, "cells": 6}, "refractive_index": {"mean": 4.564, "standard_error": 0.118, "cells": 4}, "tauc_gap_ev": {"mean": 0.735, "standard_error": 0.097, "cells": 4}, "mean_coordination": {"mean": 2.877, "standard_error": 0.031, "cells": 6}, "mean_bond_length_angstrom": {"mean": 2.87, "standard_error": 0.007, "cells": 6}, "formation_energy_ev_per_atom": {"mean": -0.118, "standard_error": 0.003, "cells": 6}, "reuss_lower_bound_on_youngs_modulus_gpa": 20.192, "neighbours": {"In": {"Te": {"number": 4.237, "median_distance_angstrom": 2.862}}, "Sb": {"Te": {"number": 3.354, "median_distance_angstrom": 2.917}}, "Te": {"In": {"number": 1.103, "median_distance_angstrom": 2.862}, "Sb": {"number": 0.368, "median_distance_angstrom": 2.917}, "Te": {"number": 1.0, "median_distance_angstrom": 2.851}}}, "spectrum": {"note": "Near and below the gap it includes the defect states that so fast a quench leaves.", "photon_energy_ev": [0.2, 0.7, 1.2, 1.7, 2.2, 2.7, 3.2, 3.7], "epsilon_2": [0.0, 5.593, 7.143, 13.723, 18.169, 18.488, 15.394, 11.89]}, "notes_on_the_results": {"remarks": ["Cell 2 gave no response to a field. Its gap in r²SCAN is under 0.25 eV, which is too narrow for a finite field.", "Cell 3 gave no response to a field. Its gap in r²SCAN is under 0.25 eV, which is too narrow for a finite field.", "Cell 4 gave no response to a field. The electrons didn't reach self-consistency.", "HSE06's highest filled and lowest empty levels at Γ, which may be a defect's, lie 0.92, 0.22, 0.34, 0.70 eV apart in the cells. It puts the six levels on each side of the gap 0.28 eV further apart, on average, than r²SCAN does.", "The cells' own indices are 4.847, 4.555, 4.629, 4.264, and those cells' mean density is 5.802 g/cm³.", "These cells' mean spectrum absorbs at the index's wavelength (α is about 50,000 cm⁻¹), so that figure is the real part."]}, "run_times": ["melt and quench on a learned NEP in LAMMPS, and an anneal on PET-MAD-S 1.6, 6 runs (97 to 103 atoms): 1,127 to 1,364 s each on 4 vCPUs (AMD EPYC).", "r²SCAN+rVV10 relaxation in VASP, 6 runs (97 to 103 atoms): 718 to 2,279 s each on 16 vCPUs (AMD EPYC, Intel Xeon).", "r²SCAN response to a field in VASP (97 atoms): 11,735 s on 16 vCPUs (AMD EPYC).", "r²SCAN+rVV10 force constants in VASP (97 atoms): 595 s on 16 vCPUs (Intel Xeon).", "r²SCAN+rVV10 elastic constants in VASP, 6 runs (97 to 103 atoms): 1,002 to 1,701 s each on 16 vCPUs (AMD EPYC, Intel Xeon).", "HSE06 levels in VASP, 4 runs (97 to 103 atoms): 258 to 451 s each on 16 vCPUs (AMD EPYC, Intel Xeon).", "r²SCAN optical spectrum in VASP, 4 runs (97 to 103 atoms): 439 to 1,146 s each on 16 vCPUs (Intel Xeon).", "r²SCAN response to a field in VASP, with no result, 3 runs: 107 to 10,652 s each on 16 vCPUs (AMD EPYC)."]}